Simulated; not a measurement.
{"formula": "CsLu2Cu3Se5", "space_group": "Cmcm", "property": "Bader charges", "method": {"name": "r²SCAN, with Bader's analysis of the density", "program": "our DFT code", "known_error": "In our tests on over 100 crystals, our DFT code's and VASP's mean charges of an element differed by 0.01 e in the median, and by about 0.3 e at most, in perchlorates, where our DFT code's match a calculation with all the electrons."}, "notes": ["Sites are numbered by element in the order of the structure's list, and are given only where an element's atoms differ by 0.05 e or more.", "A Bader charge is not an oxidation state: in a salt it's usually smaller, and in an alloy it also counts how the atoms share the space.", "Our own script averages the atoms' charges, and gives any maximum of the density on a bond between two like atoms of a non-metal or metalloid to those atoms.", "The remaining notes are on the crystal's structure and ground state.", "r²SCAN puts Cu's and Ag's filled d levels too high, so such a compound's gap is typically 0.6 to 1.1 eV too narrow, and can close."], "structure": {"cell": {"a": 4.068, "b": 14.576, "c": 17.123}, "sites": [["Cs", "4c", 0, 0.0608, 0.25], ["Lu", "8f", 0, 0.1936, 0.5922], ["Cu", "4c", 0, 0.3447, 0.25], ["Cu", "8f", 0, 0.4195, 0.5328], ["Se", "4c", 0, 0.762, 0.25], ["Se", "8f", 0, 0.1694, 0.0686], ["Se", "8f", 0, 0.4357, 0.1124]], "relaxed_in": "r²SCAN", "starting_structure": "a measured one from the Crystallography Open Database"}, "values": {"mean_charges_e": {"Cs": 0.78, "Lu": 1.9, "Cu": 0.37, "Se": -1.14}, "charges_of_unlike_sites_e": {"Cu1": 0.33, "Cu2": 0.39, "Se1": -1.08, "Se2": -1.19, "Se3": -1.11}, "mean_basin_volumes_Å3": {"Cs": 33.0, "Lu": 14.3, "Cu": 14.9, "Se": 29.5}}, "ground_state": {"method": "r²SCAN", "program": "our DFT code", "energy_above_hull_meV_per_atom": 14, "magnetic_order": "none"}, "run_times": {"this_property": ["Our DFT code, r²SCAN single point with Bader charges (22 atoms, 96 k-points): 52 s on 16 vCPUs (Intel Xeon)."]}}